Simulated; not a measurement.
{"step": "NH2* → NH* + H*", "face": "HfSi(210)", "about": "Part of a network of reactions for the thermal atomic layer deposition of HfSi on itself. The slab was cut from the crystal at rev-vdW-DF2's lattice (a = 6.878, b = 3.778, c = 5.234 Å), and is 6.0 Å thick, with its lowest 42% of atoms held and Si outermost. In rev-vdW-DF2 it had the lowest surface energy of 39 endings of 9 low-index faces that aren't polar, each in its smallest cell, at chemical potentials midway between those of the film's equilibria with its two neighbouring solids. In rev-vdW-DF2's tests of this slab with Cl, CO and an adatom, a finer k-mesh than the energies' moved an energy of adsorption by up to 0.004 eV (0.2%), a wider cell (where the site was the same) by 0.009 eV (0.5%), and more held layers by 0.07 eV (4.1%), where the percentages are of those energies' mean size.", "method": "Plane-wave PAW DFT in our DFT code. rev-vdW-DF2 made the structures and vibrations, from starts that learned potentials proposed, and r²SCAN+rVV10, optB88-vdW and RPBE are single points on those structures. optB88-vdW is close kin to rev-vdW-DF2, so their agreement shows little, and RPBE has no dispersion, so it binds large fragments too weakly. A star marks what is adsorbed. Each fragment is alone in its cell on a clean face, where a film that grows is crowded and rough. Energies are electronic, with no zero-point energy unless they say so. The slab is Hf24Si24, with its lowest 20 atoms held, in a cell of 1.07 nm² by 22.5 Å, with a dipole correction. Its k-mesh is 2×2 shifted for structures and 3×3 for energies, which are extrapolated from a Gaussian smearing of 0.2 eV. Each energy had a search for lower electronic states. rev-vdW-DF2's also tested for a magnet, and the other methods have spin only where it found one. Wavenumbers are with the slab held still, so by the reduced mass the stretch of a bond to one of its atoms is too low, by up to about half where that atom is much the lighter. Reactants and products are each at their lowest found, and apart, from runs that aren't among those timed here. Atoms count as bonded within 1.22 times the sum of their covalent radii plus 0.1 Å, and hollows of different stacking aren't told apart.", "search": "The learned potential PET-MAD began 18 scans and 40 guesses with the bonds half made, and refined the lowest, which it also tried at 24 other places. Another learned potential climbed from 32 copies of the lowest tops. DFT tried 4 of the lowest paths, and a lower one may exist. Moves between sites and conformers are taken to be faster than the step. One calculator jumped between all these structures, which is the likely cause of any warning on its trajectory's energy.", "known_errors": ["Against 15 barriers of small molecules on Ru, Rh, Ir and NiAl, derived from measurements (three are those of functionals that match molecular beams, one of them RPBE), the mean absolute error was 0.41 eV (46% of the mean size) in rev-vdW-DF2, 0.50 (55%) in r²SCAN+rVV10, 0.35 (39%) in optB88-vdW and 0.16 (18%) in RPBE. On average rev-vdW-DF2 put the 7 from the gas 0.56 eV (77%) too low, the 5 splittings on the surface 0.29 eV (31%) too low and the 3 recombinations 0.28 eV (22%) too high. In rev-vdW-DF2, 29 differences between them of over 0.2 eV (0.87 on average) were 58% off, and 86% had the right sign. So rev-vdW-DF2 missed our pass mark (0.2 eV and 25%, with differences under 50% off and 85% right in sign). RPBE met it. Trends between faces are barely tested. No measured case had a halogen, a precursor or a large ligand, or was on Mo or a silicide.", "A random 162 steps were searched again on PET-MAD alone, about three times as hard and from another seed. In rev-vdW-DF2 its top was over 0.1 eV lower (about 14% of a typical barrier) in 24, and that much higher in 11. Only 10 of the lower ones were converged saddles that lead to the products, and those were at most 0.5 eV lower.", "As a test of the program alone, VASP made r²SCAN+rVV10 single points on the same structures for 1099 steps of smaller fragments without spin. Its barriers differed from our DFT code's by a mean 0.004 eV (0.6% of their mean size), and by at most 0.03."], "outcome": "The top is a saddle that was converged on DFT's forces, with a negative curvature along its mode. DFT relaxations from its two sides gave the structures before and after it. Those could stop at 0.05 eV/Å, so either may be a shelf and no true minimum.", "top_above_the_reactants_eV": {"rev-vdW-DF2": 0.97, "r²SCAN+rVV10": 1.03, "optB88-vdW": 1.04, "RPBE": 1.09, "range": "0.12 eV, 12% of their mean size (0.07 eV without RPBE)"}, "reaction_energy_eV": {"rev-vdW-DF2": -0.5, "r²SCAN+rVV10": -0.54, "optB88-vdW": -0.49, "RPBE": -0.35, "range": "0.19 eV, 40% of their mean size (0.05 eV without RPBE)", "signs": "agree"}, "rates": {"about": "By transition-state theory, at kT/h over the highest in free energy of the top and the two sides, with no tunnelling, diffusion or count of equivalent paths. Where two fragments meet, a constant is per site, and is to be multiplied by both coverages. The adsorbate's atoms vibrate harmonically on a rigid slab, with imaginary modes and those under 50 cm⁻¹ raised to that, which understates the entropy of what is loosely bound.", "°C": [200, 300, 400], "forward": {"rev-vdW-DF2_zero_point_change_to_the_top_eV": -0.17, "rev-vdW-DF2_prefactor_over_the_top_at_300_°C_per_s": "6.2e+12", "log10_rate_constant_per_s": {"rev-vdW-DF2": [4.2, 5.7, 6.8], "r²SCAN+rVV10": [3.6, 5.2, 6.4], "optB88-vdW": [3.5, 5.1, 6.3], "RPBE": [2.9, 4.7, 5.9], "range": [1.3, 1.0, 0.9], "range_without_RPBE": [0.7, 0.6, 0.5]}}, "backward": {"rev-vdW-DF2_zero_point_change_to_the_top_eV": -0.02, "rev-vdW-DF2_prefactor_over_the_top_at_300_°C_per_s": "9.8e+12", "log10_rate_constant_per_s": {"rev-vdW-DF2": [-2.5, 0.3, 2.2], "r²SCAN+rVV10": [-3.5, -0.6, 1.5], "optB88-vdW": [-3.0, -0.2, 1.8], "RPBE": [-2.2, 0.5, 2.4], "range": [1.3, 1.1, 0.9], "range_without_RPBE": [1.0, 0.9, 0.7]}}}, "in_rev-vdW-DF2": {"apart": {"NH2*": "N to 2 Hf", "H*": "H to 2 Hf", "NH*": "N to 2 Hf and 1 Si"}, "along_the_path": {"before": {"eV_against_the_top_on_the_structures_mesh": -0.62, "parting_N1–H2_Å": 1.03, "bonded": "N to 1 Hf and 1 Si"}, "top": {"eV_against_the_top_on_the_structures_mesh": 0.0, "parting_N1–H2_Å": 1.39, "bonded": "N to 2 Hf and 1 Si; H to 1 Hf"}, "after": {"eV_against_the_top_on_the_structures_mesh": -1.51, "parting_N1–H2_Å": 2.66, "bonded": "N to 2 Hf and 1 Si; H to 2 Hf"}}, "at_the_top": {"bonds_to_the_slab_Å": {"N1–Si(s)": [1.82], "N1–Hf(s)": [2.34, 2.38], "H2–Hf(s)": [1.98]}, "own_bonds_Å": {"N1–H3": 1.02}, "bader_charge_e": -1.2, "bader_charges_e": {"N1": -1.57, "H2": -0.01, "H3": 0.38}, "work_function_eV": {"clean": 4.4, "with_it": 4.03}, "d_band_centre_of_the_bonded_atoms_when_clean_eV": 1.42, "largest_move_of_a_slab_atom_Å": 0.33, "wavenumbers_cm-1": "1289i 250 375 549 665 759 929 1489 3378", "structure_Å": "N1 0.00 0.00 0.85; H2 0.55 1.27 0.72; H3 -0.11 0.00 1.87; Hf(s) -0.60 1.52 -0.88; Hf(s) -1.16 -1.63 -0.38; Si(s) 1.42 -0.81 0.04"}}, "run_times": ["a search for a fragment's poses with the learned potential PET-MAD (51 atoms): 89 s on 16 vCPUs (Intel Xeon).", "a search for a step's saddles with the learned potential PET-MAD (51 atoms): 493 s on 16 vCPUs (AMD EPYC).", "rev-vdW-DF2 search for a saddle and its ends in our DFT code, with the learned potential PET-MAD choosing the steps, 2 runs (51 atoms): 326 to 627 s each on 16 vCPUs (AMD EPYC).", "rev-vdW-DF2 relaxation of a slab in our DFT code (48 atoms): 69 s on 16 vCPUs (Intel Xeon).", "rev-vdW-DF2 single point on a slab in our DFT code, with a search for lower electronic states, 3 runs (48 to 51 atoms): 25 to 267 s each on 16 vCPUs (Intel Xeon).", "r²SCAN+rVV10 single point on a slab in our DFT code, with a search for lower electronic states, 2 runs (48 to 51 atoms): 90 to 198 s each on 16 vCPUs (AMD EPYC, Intel Xeon).", "optB88-vdW single point on a slab in our DFT code, with a search for lower electronic states, 2 runs (48 to 51 atoms): 31 to 50 s each on 16 vCPUs (AMD EPYC).", "RPBE single point on a slab in our DFT code, with a search for lower electronic states, 2 runs (48 to 51 atoms): 24 to 38 s each on 16 vCPUs (AMD EPYC).", "searches for saddles and their ends with a learned potential, and not DFT (51 atoms): 14 s on one shared H100.", "rev-vdW-DF2 force constants of an adsorbate by finite differences in our DFT code (51 atoms): 212 s on 16 vCPUs (AMD EPYC)."]}